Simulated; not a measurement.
{"series": "Monolayers with V on the site of a cation beside H as an adatom", "what_changes": "the host", "about": "These values are gathered from the members' own records, and the series may have further members that aren't given here. A pair of members is compared in the methods that have both. The methods disagree on it if two put it in opposite orders, each by more than any stated margin, and it's otherwise too close to tell if one is within that margin. Signs are counted likewise. A percentage is null where the mean size is within the margin. Agreement between methods doesn't show that they're right.", "quantities": [{"quantity": "the neutral defect's formation energy, with every element from its own phase, in eV", "methods_and_checks": ["Plane-wave DFT, of single defects or pairs in free-standing monolayers, in cells of 72 to 252 sites at Γ, with no spin–orbit coupling. Each charge's lowest shape and spin was searched for, and charged cells are corrected to a lone defect. HSE06, r²SCAN+rVV10 and rev-vdW-DF2 are relaxed on their own lattices. The screened hybrid, whose exact exchange follows the sheet's screening, is a single point on HSE06's structure. X_Y is X on a site of Y, v a vacancy, ad an adatom and i an interstitial. The levels missed their lab check, by about 15% of the gap against 12 that were measured on substrates, and ordered those no better than chance. HSE06's type of doping was right in 24 of 26 cases. No formation energy was checked against a measurement."], "members": [{"member": "V_Mo–H_ad in MoS₂", "note": "Its reservoir is a metal that HSE06 suits poorly.", "HSE06": 0.23, "r²SCAN+rVV10": 0.27, "rev-vdW-DF2": 0.39}, {"member": "V_W–H_ad in WS₂", "note": "Its reservoir is a metal that HSE06 suits poorly. At the charge 0 the same atoms were 0.1 eV lower as another defect, in HSE06, which isn't counted.", "HSE06": 0.2, "r²SCAN+rVV10": 0.18, "rev-vdW-DF2": 0.33}, {"member": "V_W–H_ad in WSe₂", "note": "Its reservoir is a metal that HSE06 suits poorly. At the charge 0 the same atoms were 0.8 eV lower as another defect, in HSE06, which isn't counted.", "HSE06": 0.36, "r²SCAN+rVV10": 0.29, "rev-vdW-DF2": 0.39}, {"member": "V_Mo–H_ad in MoSe₂", "note": "Its reservoir is a metal that HSE06 suits poorly. At the charge 0 the same atoms were 0.7 eV lower as another defect, in HSE06, which isn't counted.", "HSE06": 0.67, "r²SCAN+rVV10": 0.66, "rev-vdW-DF2": 0.72}, {"member": "V_Mo–H_ad in MoTe₂", "note": "Its reservoir is a metal that HSE06 suits poorly. At the charge 0 the same atoms were 0.9 eV lower as another defect, in HSE06, which isn't counted.", "HSE06": 0.6, "r²SCAN+rVV10": 0.59, "rev-vdW-DF2": 0.63}, {"member": "V_B–H_ad in h-BN", "note": "Its reservoir is a metal that HSE06 suits poorly. The defect bends or strains the whole cell, so its energies depend on the cell's size, and a substrate would change them.", "HSE06": 3.44, "r²SCAN+rVV10": 3.87, "rev-vdW-DF2": 4.12}, {"member": "V_Hf–H_ad in HfSe₂", "note": "Its reservoir is a metal that HSE06 suits poorly.", "HSE06": 2.01, "r²SCAN+rVV10": 2.66, "rev-vdW-DF2": 2.91}, {"member": "V_Pt–H_ad in PtSe₂", "note": "Its reservoir is a metal that HSE06 suits poorly. At the charge 0, r²SCAN+rVV10 has another shape or spin than HSE06, and rev-vdW-DF2 starts from that.", "HSE06": -0.78, "r²SCAN+rVV10": -0.49, "rev-vdW-DF2": -0.02}], "agreement": {"margin": 0.1, "all methods": {"on_each_member's_sign": {"agree": 7, "disagree": 0, "too_close_to_tell": 1}, "on_each_pair's_order": {"agree": 24, "disagree": 0, "too_close_to_tell": 4}}, "r²SCAN+rVV10 against HSE06": {"on_each_member's_sign": {"agree": 8, "disagree": 0}, "on_each_pair's_order": {"agree": 25, "disagree": 0, "too_close_to_tell": 3}, "mean_difference": 0.163, "mean_absolute_difference_as_percent_of_the_mean_size": 18.3, "mean_absolute_difference_in_changes_between_members_as_percent_of_their_mean_size": 20.5}, "rev-vdW-DF2 against HSE06": {"on_each_member's_sign": {"agree": 7, "disagree": 0, "too_close_to_tell": 1}, "on_each_pair's_order": {"agree": 24, "disagree": 0, "too_close_to_tell": 4}, "mean_difference": 0.343, "mean_absolute_difference_as_percent_of_the_mean_size": 33.1, "mean_absolute_difference_in_changes_between_members_as_percent_of_their_mean_size": 29.0}}}, {"quantity": "the (+1/0) level, in eV above the middle of each method's own gap", "methods_and_checks": ["Plane-wave DFT, of single defects or pairs in free-standing monolayers, in cells of 72 to 252 sites at Γ, with no spin–orbit coupling. Each charge's lowest shape and spin was searched for, and charged cells are corrected to a lone defect. HSE06, r²SCAN+rVV10 and rev-vdW-DF2 are relaxed on their own lattices. The screened hybrid, whose exact exchange follows the sheet's screening, is a single point on HSE06's structure. X_Y is X on a site of Y, v a vacancy, ad an adatom and i an interstitial. The levels missed their lab check, by about 15% of the gap against 12 that were measured on substrates, and ordered those no better than chance. HSE06's type of doping was right in 24 of 26 cases. No formation energy was checked against a measurement."], "members": [{"member": "V_Mo–H_ad in MoS₂", "note": "HSE06's gap is 2.22 eV.", "HSE06": -1.26, "screened hybrid": -1.24, "r²SCAN+rVV10": -1.15}, {"member": "V_W–H_ad in WS₂", "note": "HSE06's gap is 2.36 eV. At the charge +1 the same atoms were 0.2 eV lower as another defect, in r²SCAN+rVV10's rough search, which isn't counted. At the charge 0 the same atoms were 0.1 eV lower as another defect, in HSE06, which isn't counted.", "HSE06": -1.4, "screened hybrid": -1.37}, {"member": "V_W–H_ad in WSe₂", "note": "HSE06's gap is 2.08 eV. At the charge +1 the carrier is lower when spread over the cell in HSE06, where a higher state that holds it is counted. At the charge +1 the same atoms were 0.9 eV lower as another defect, in r²SCAN+rVV10's rough search, which isn't counted. At the charge 0 the same atoms were 0.8 eV lower as another defect, in HSE06, which isn't counted.", "HSE06": -1.3, "screened hybrid": -1.3}, {"member": "V_Mo–H_ad in MoSe₂", "note": "HSE06's gap is 1.98 eV. At the charge +1 the same atoms were 0.8 eV lower as another defect, in r²SCAN+rVV10's rough search, which isn't counted. At the charge 0 the same atoms were 0.7 eV lower as another defect, in HSE06, which isn't counted.", "HSE06": -1.1, "screened hybrid": -1.11, "r²SCAN+rVV10": -1.02}, {"member": "V_Mo–H_ad in MoTe₂", "note": "HSE06's gap is 1.57 eV. At the charge +1, r²SCAN+rVV10 has another shape or spin than HSE06, and rev-vdW-DF2 starts from that. At the charge +1 the same atoms were 1.0 eV lower as another defect, in r²SCAN+rVV10's rough search, which isn't counted. At the charge 0 the same atoms were 0.9 eV lower as another defect, in HSE06, which isn't counted.", "HSE06": -0.83, "screened hybrid": -0.83, "r²SCAN+rVV10": -0.76}, {"member": "V_B–H_ad in h-BN", "note": "HSE06's gap is 5.67 eV. At the charge +1, r²SCAN+rVV10 has another shape or spin than HSE06, and rev-vdW-DF2 starts from that.", "HSE06": -1.93, "screened hybrid": -1.67, "r²SCAN+rVV10": -1.94, "rev-vdW-DF2": -1.48}, {"member": "V_Hf–H_ad in HfSe₂", "note": "HSE06's gap is 1.36 eV. At the charge +1 the carrier is lower when spread over the cell in HSE06, where a higher state that holds it is counted.", "HSE06": -0.94, "screened hybrid": -0.83, "r²SCAN+rVV10": -0.63, "rev-vdW-DF2": -0.31}, {"member": "V_Pt–H_ad in PtSe₂", "note": "HSE06's gap is 1.98 eV. At the charge 0, r²SCAN+rVV10 has another shape or spin than HSE06, and rev-vdW-DF2 starts from that.", "HSE06": -0.49, "screened hybrid": -0.21, "r²SCAN+rVV10": -0.23, "rev-vdW-DF2": -0.13}], "agreement": {"margin": 0.1, "all methods": {"on_each_member's_sign": {"agree": 8, "disagree": 0}, "on_each_pair's_order": {"agree": 25, "disagree": 1, "too_close_to_tell": 2}}, "screened hybrid against HSE06": {"on_each_member's_sign": {"agree": 8, "disagree": 0}, "on_each_pair's_order": {"agree": 25, "disagree": 0, "too_close_to_tell": 3}, "mean_difference": 0.0862, "mean_absolute_difference_as_percent_of_the_mean_size": 7.7, "mean_absolute_difference_in_changes_between_members_as_percent_of_their_mean_size": 25.9}, "r²SCAN+rVV10 against HSE06": {"on_each_member's_sign": {"agree": 6, "disagree": 0}, "on_each_pair's_order": {"agree": 14, "disagree": 1}, "mean_difference": 0.137, "mean_absolute_difference_as_percent_of_the_mean_size": 12.8, "mean_absolute_difference_in_changes_between_members_as_percent_of_their_mean_size": 25.4}, "rev-vdW-DF2 against HSE06": {"on_each_member's_sign": {"agree": 3, "disagree": 0}, "on_each_pair's_order": {"agree": 3, "disagree": 0}, "mean_difference": 0.48, "mean_absolute_difference_as_percent_of_the_mean_size": 42.9, "mean_absolute_difference_in_changes_between_members_as_percent_of_their_mean_size": 18.7}}}, {"quantity": "the (0/-1) level, in eV above the middle of each method's own gap", "methods_and_checks": ["Plane-wave DFT, of single defects or pairs in free-standing monolayers, in cells of 72 to 252 sites at Γ, with no spin–orbit coupling. Each charge's lowest shape and spin was searched for, and charged cells are corrected to a lone defect. HSE06, r²SCAN+rVV10 and rev-vdW-DF2 are relaxed on their own lattices. The screened hybrid, whose exact exchange follows the sheet's screening, is a single point on HSE06's structure. X_Y is X on a site of Y, v a vacancy, ad an adatom and i an interstitial. The levels missed their lab check, by about 15% of the gap against 12 that were measured on substrates, and ordered those no better than chance. HSE06's type of doping was right in 24 of 26 cases. No formation energy was checked against a measurement."], "members": [{"member": "V_Mo–H_ad in MoS₂", "note": "HSE06's gap is 2.22 eV. At the charge -1, r²SCAN+rVV10 has another shape or spin than HSE06, and rev-vdW-DF2 starts from that.", "HSE06": 1.01, "screened hybrid": 1.16, "r²SCAN+rVV10": 1.17}, {"member": "V_W–H_ad in WS₂", "note": "HSE06's gap is 2.36 eV. At the charge 0 the same atoms were 0.1 eV lower as another defect, in HSE06, which isn't counted.", "HSE06": 0.64, "screened hybrid": 0.75, "r²SCAN+rVV10": 0.82, "rev-vdW-DF2": 0.89}, {"member": "V_W–H_ad in WSe₂", "note": "HSE06's gap is 2.08 eV. At the charge 0 the same atoms were 0.8 eV lower as another defect, in HSE06, which isn't counted. At the charge -1 the same atoms were 0.6 eV lower as another defect, in r²SCAN+rVV10's rough search, which isn't counted.", "HSE06": 0.34, "screened hybrid": 0.49, "r²SCAN+rVV10": 0.58, "rev-vdW-DF2": 0.7}, {"member": "V_Mo–H_ad in MoSe₂", "note": "HSE06's gap is 1.98 eV. At the charge 0 the same atoms were 0.7 eV lower as another defect, in HSE06, which isn't counted. At the charge -1 the same atoms were 0.6 eV lower as another defect, in r²SCAN+rVV10's rough search, which isn't counted.", "HSE06": 0.58, "screened hybrid": 0.78, "r²SCAN+rVV10": 0.85, "rev-vdW-DF2": 1.01}, {"member": "V_Mo–H_ad in MoTe₂", "note": "HSE06's gap is 1.57 eV. At the charge -1, r²SCAN+rVV10 has another shape or spin than HSE06, and rev-vdW-DF2 starts from that. At the charge 0 the same atoms were 0.9 eV lower as another defect, in HSE06, which isn't counted. At the charge -1 the same atoms were 0.9 eV lower as another defect, in r²SCAN+rVV10's rough search, which isn't counted.", "HSE06": 0.36, "screened hybrid": 0.66, "r²SCAN+rVV10": 0.69, "rev-vdW-DF2": 0.74}, {"member": "V_B–H_ad in h-BN", "note": "HSE06's gap is 5.67 eV.", "HSE06": 0.94, "screened hybrid": 1.06, "r²SCAN+rVV10": 0.9, "rev-vdW-DF2": 1.27}, {"member": "V_Hf–H_ad in HfSe₂", "note": "HSE06's gap is 1.36 eV.", "HSE06": 0.19, "screened hybrid": 0.14, "r²SCAN+rVV10": 0.15, "rev-vdW-DF2": 0.12}, {"member": "V_Pt–H_ad in PtSe₂", "note": "HSE06's gap is 1.98 eV. At the charge 0, r²SCAN+rVV10 has another shape or spin than HSE06, and rev-vdW-DF2 starts from that.", "HSE06": 0.71, "screened hybrid": 0.75, "r²SCAN+rVV10": 0.84, "rev-vdW-DF2": 1.03}], "agreement": {"margin": 0.1, "all methods": {"on_each_member's_sign": {"agree": 8, "disagree": 0}, "on_each_pair's_order": {"agree": 18, "disagree": 0, "too_close_to_tell": 10}}, "screened hybrid against HSE06": {"on_each_member's_sign": {"agree": 8, "disagree": 0}, "on_each_pair's_order": {"agree": 21, "disagree": 0, "too_close_to_tell": 7}, "mean_difference": 0.128, "mean_absolute_difference_as_percent_of_the_mean_size": 23.5, "mean_absolute_difference_in_changes_between_members_as_percent_of_their_mean_size": 34.5}, "r²SCAN+rVV10 against HSE06": {"on_each_member's_sign": {"agree": 8, "disagree": 0}, "on_each_pair's_order": {"agree": 20, "disagree": 0, "too_close_to_tell": 8}, "mean_difference": 0.154, "mean_absolute_difference_as_percent_of_the_mean_size": 29.1, "mean_absolute_difference_in_changes_between_members_as_percent_of_their_mean_size": 45.6}, "rev-vdW-DF2 against HSE06": {"on_each_member's_sign": {"agree": 7, "disagree": 0}, "on_each_pair's_order": {"agree": 17, "disagree": 0, "too_close_to_tell": 4}, "mean_difference": 0.286, "mean_absolute_difference_as_percent_of_the_mean_size": 56.9, "mean_absolute_difference_in_changes_between_members_as_percent_of_their_mean_size": 55.0}}}]}